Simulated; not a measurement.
{"formula": "TiCoNiAl", "space_group": "F-43m", "property": "magnetic moments under pressure", "method": {"name": "r²SCAN, from cells of slightly less and more volume with the shape and atoms relaxed, at 0 K", "program": "dft", "known_error": "In our tests of r²SCAN on three strongly magnetic metals, the net moment's fall with pressure was within 12% of the measured one in two of them, but three times too small in YFe₂, and in 29 crystals whose d ln m/d ln V was 1 or more, another meta-GGA found no magnetic order in half, and typically differed by a factor of two in the rest."}, "notes": ["The remaining notes are on the crystal's structure and ground state.", "r²SCAN can give a metal moments that are too large, or that the real one lacks, and can choose the wrong order."], "values": {"log_moment_slope_with_log_volume": 0.43, "hydrostatic_bulk_modulus_GPa": 175}, "structure": {"cell": {"a": 5.856}, "sites": [["Ti", "4a", 0, 0, 0], ["Co", "4c", 0.25, 0.25, 0.25], ["Ni", "4d", 0.75, 0.75, 0.75], ["Al", "4b", 0.5, 0.5, 0.5]], "relaxed_in": "r²SCAN", "starting_structure": "a calculated one from the Open Quantum Materials Database"}, "ground_state": {"method": "r²SCAN", "program": "dft", "energy_above_hull_meV_per_atom": 0, "magnetic_order": "ferromagnetic"}, "notes_on_the_results": {"notes": ["With 2% less and more volume (steps of 0.02 in ln V), and the shape and atoms relaxed, in the same magnetic order, the pressure changes by +3.64 and −3.34 GPa, which is a bulk modulus of 175 GPa.", "The integral of the spin density's size, which is 0.58 μB per atom, changes by −0.83% when squeezed and by +0.87% when stretched, so d ln m/d ln V is 0.43. The net moment doesn't change."]}, "run_times": {"this_property": ["r²SCAN relaxation in a fixed cell, 3 runs (4 atoms, 16×16×16 k-mesh, spin-polarised, 1 step): 8 to 10 s each on 16 vCPUs (AMD EPYC), summing to 26 s."]}}